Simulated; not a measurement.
{"material": "Hf0.5Zr0.5O2 with Gd on 6.25% of the cation sites, Si on 3.12% of the cation sites and compensating vacancies on 1.56% of the O sites, stress-free", "series": ["Hf0.5Zr0.5O2 with 2 X on cation sites, 1 Si on cation sites and 1 anion vacancy, in a cell of 32 formula units, stress-free: the element X changes", "Fluorite oxides with 2 Gd on cation sites, 1 Si on cation sites and 1 anion vacancy, in a cell of 32 formula units, stress-free: the host changes", "Hf0.5Zr0.5O2 with 2 Gd on cation sites, 1 X on cation sites and 1 anion vacancy, in a cell of 32 formula units, stress-free: the element X changes", "Hf0.5Zr0.5O2 with 2n Gd on cation sites, n Si on cation sites and n anion vacancies, in a cell of 32 formula units, stress-free: the number n changes"], "method": "Plane-wave PAW DFT in our DFT code, with static nuclei, in a neutral periodic cell of 32 formula units, Zr15Hf14Gd2SiO63. Structures were searched with the learned potential PET-MAD, which also proposed the steps, and relaxed on r²SCAN+rVV10's forces at the k-point (¼, ¼, ¼). Values in r²SCAN, PBEsol and LDA are each relaxed again in that functional, on its own lattice, and HSE06's are single points on the r²SCAN+rVV10 structures. Energies, gaps and charges are taken on four k-points that include Γ, after a search for lower electronic states, which also tries spin in the main method, and in the others if the gap is narrow. A gap is between the last filled and the first empty level there, a defect's included. The smooth cutoff is centred at 570 eV, or 510 eV in HSE06. The cell's edges are free and its angles held. The polar phase's long axis is a, its polar and spacer layers alternate along b, and its polar axis is c. Space groups are those of the pure oxides. The starting state was tested for a plateau by relaxing its atoms further, towards 0.001 eV/Å, and then its cell if they moved, and any fall of over 0.5 meV per formula unit was kept. The reversed states and any minimum on a route weren't tested so. The cations are in one fixed quasi-random arrangement. The 4f shell of Gd is held in the core. Coordinations are Hoppe's effective ones, with their weighted bond lengths. The dopants' and vacancies' sites aren't searched again in the reversed state, so it can differ in energy. Uniform reversal is a climbing elastic band on which the rows of anions along c are held in step, as is the ions' net shift along a and b. The atoms are otherwise free. A barrier is its top over the starting state. That top wasn't tested for a second unstable direction, so a lower way may lie beside it. The polarisation is half the charge that a reversal moves along c, by Berry phases. Those phases, and the images' and the reversed state's energies, are at (¼, ¼, ¼). The steepest slope is the field along c at which the band's own path would run downhill throughout. Nothing is relaxed in a field, so it only estimates the intrinsic coercive field. Real films switch by nuclei and moving walls, at lower fields. The free path holds no atoms, and its barrier depends on the cell's size. It was searched with PET-MAD, on which its way between the saddles rests. The other methods have only the saddle that is highest in the main one.", "known_errors": ["The checks against measurements give mean differences, for r²SCAN+rVV10 unless another method is named. Our marks were set beforehand. A value's is in brackets, and changes between compositions or stresses have to be within 50% of their size, with 80% going the right way.", "The polarisation by the tetragonal route, against spontaneous ones inferred from Y-doped HfO2 films: 12% off on 3 values (mark 20%). This met our marks.", "That polarisation, against √3 times the remanent one of (111) HfO2 films with Ce, Y or Zr: 2.1 times as large on 5 values (mark 20%); the changes are 46% off; 2 of 2 go the right way. This missed our marks. A remanent value counts only the part of a film that is polar and switches.", "The steepest slope of a uniform reversal's energy against its polarisation, on the route where it's least, against the coercive fields along c of (111) HfO2 films with Ce, Y or Zr: 7.7 times as large on 5 values (mark 50%). This missed our marks. Films switch by nuclei and moving walls.", "Barriers have no measured values. Other dopants weren't checked, nor the effects of vacancies or strain.", "VASP's r²SCAN+rVV10 differs by 4% on 22 barriers (of 74 meV per formula unit on average).", "In undoped crystals, on 24 barriers (of 106 meV per formula unit on average), the differences from the RPA are 5% for r²SCAN+rVV10, 7% for r²SCAN, 5% for PBEsol, 9% for LDA and 12% for HSE06.", "The free path is searched twice, the second time harder, and the lower sound one is kept. ", "Our DFT code warns that the Berry phases' mesh is coarse, but 2×2×4 k-points changed 15 polarisations by 0.3% at most.", "Another quasi-random arrangement of the dopants changed 48 uniform barriers by 11% on average, and 37 meV per formula unit at most."], "doubts": ["Some of these results are doubtful; see the notes after them."], "starting_state": {"r²SCAN+rVV10": {"a_b_c_A": [5.261, 5.062, 5.09], "volume_per_cation_site_A3": 33.88, "by_element": {"Gd": {"coordination": 6.7, "bond_A": 2.292, "bader_charge_e": 2.21}, "Hf": {"coordination": 6.5, "bond_A": 2.125, "bader_charge_e": 2.73}, "Zr": {"coordination": 6.5, "bond_A": 2.14, "bader_charge_e": 2.69}, "Si": {"coordination": 4.0, "bond_A": 1.68, "bader_charge_e": 3.3}, "O": {"coordination": 3.2, "bond_A": 2.107, "bader_charge_e": -1.37}}, "mean_anion_shifts_from_fluorite_A": {"tetragonal_along_a": 0.34, "polar_along_c": 0.247, "antipolar_along_c": 0.237}}, "gap_eV": {"r²SCAN+rVV10": 4.14, "HSE06": 5.25}}, "uniform_reversal": {"by the tetragonal structure": {"motion": "The threefold oxygens go back through their fluorite sites, and the same layers end polar.", "barrier_meV_per_formula_unit": {"r²SCAN+rVV10": 45.8, "r²SCAN": 44.7, "PBEsol": 42.1, "HSE06": 44.5}, "polarisation_uC_per_cm2": {"r²SCAN+rVV10": 43.3, "r²SCAN": 42.0, "PBEsol": 44.5, "LDA": 45.8}, "steepest_slope_as_a_field_there_and_back_MV_per_cm": {"r²SCAN+rVV10": [8.3, 5.1], "r²SCAN": [7.1, 5.6], "PBEsol": [7.8, 5.4], "LDA": [10.9, 6.8]}, "reversed_state's_energy_meV_per_formula_unit": {"r²SCAN+rVV10": 34.9, "r²SCAN": 35.2, "PBEsol": 29.7, "LDA": 29.4}, "r²SCAN+rVV10": {"band": "It began as a straight one by the undistorted tetragonal structure, since a band by way of the relaxed tetragonal minimum was higher.", "anions'_mean_travel_against_the_cations_A": 0.473, "effective_charge_of_an_anion_over_that_travel_e": -1.97, "images": {"charge_switched_uC_per_cm2": [0.0, 5.3, 10.9, 25.1, 33.3, 43.3, 52.8, 62.3, 71.8, 75.9, 81.3, 86.6], "energy_meV_per_formula_unit": [0.0, 4.1, 12.4, 18.5, 17.4, 11.1, 9.3, 19.7, 36.1, 45.7, 43.7, 38.2, 34.9], "largest_force_left_eV_per_A": 0.08}}, "top": {"r²SCAN+rVV10": {"a_b_c_A": [5.247, 5.083, 5.081], "volume_per_cation_site_A3": 33.87, "by_element": {"Gd": {"coordination": 7.1, "bond_A": 2.32, "bader_charge_e": 2.22}, "Hf": {"coordination": 6.3, "bond_A": 2.119, "bader_charge_e": 2.73}, "Zr": {"coordination": 6.3, "bond_A": 2.133, "bader_charge_e": 2.69}, "Si": {"coordination": 4.2, "bond_A": 1.732, "bader_charge_e": 3.29}, "O": {"coordination": 3.1, "bond_A": 2.107, "bader_charge_e": -1.37}}, "mean_anion_shifts_from_fluorite_A": {"tetragonal_along_a": 0.309, "polar_along_c": -0.138, "antipolar_along_c": -0.126}}, "gap_eV": {"r²SCAN+rVV10": 4.04, "HSE06": 5.15}}}, "with the layers changing roles": {"motion": "The spacer layers turn polar as the polar ones turn into spacers. Halfway is the Pbcn structure, or the tetragonal one where the antipolar shift vanishes.", "barrier_meV_per_formula_unit": {"r²SCAN+rVV10": 34.1, "PBEsol": 30.2, "HSE06": 29.8}, "polarisation_uC_per_cm2": {"r²SCAN+rVV10": 42.8, "r²SCAN": 40.7, "PBEsol": 43.7}, "steepest_slope_as_a_field_there_and_back_MV_per_cm": {"r²SCAN+rVV10": [6.8, 4.5], "r²SCAN": [7.2, 4.3], "PBEsol": [6.7, 4.8]}, "reversed_state's_energy_meV_per_formula_unit": {"r²SCAN+rVV10": 23.5, "r²SCAN": 21.8, "PBEsol": 19.4}, "antipolar_shift_near_halfway_A": {"r²SCAN+rVV10": 0.02, "r²SCAN": 0.04, "PBEsol": 0.02}, "r²SCAN+rVV10": {"anions'_mean_travel_against_the_cations_A": 0.47, "effective_charge_of_an_anion_over_that_travel_e": -1.95, "images": {"charge_switched_uC_per_cm2": [0.0, 5.2, 10.4, 16.2, 22.2, 29.8, 37.7, 43.5, 49.7, 56.4, 63.4, 69.6, 75.2, 80.6, 85.6], "energy_meV_per_formula_unit": [0.0, 4.0, 11.5, 17.4, 17.7, 11.9, 5.7, 8.6, 15.9, 24.4, 31.6, 34.0, 31.5, 26.4, 23.5], "largest_force_left_eV_per_A": 0.07}}, "top": {"r²SCAN+rVV10": {"a_b_c_A": [5.24, 5.099, 5.091], "volume_per_cation_site_A3": 34.0, "by_element": {"Gd": {"coordination": 7.1, "bond_A": 2.314, "bader_charge_e": 2.22}, "Hf": {"coordination": 6.3, "bond_A": 2.118, "bader_charge_e": 2.73}, "Zr": {"coordination": 6.3, "bond_A": 2.133, "bader_charge_e": 2.69}, "Si": {"coordination": 4.1, "bond_A": 1.698, "bader_charge_e": 3.29}, "O": {"coordination": 3.1, "bond_A": 2.107, "bader_charge_e": -1.37}}, "mean_anion_shifts_from_fluorite_A": {"tetragonal_along_a": 0.3, "polar_along_c": -0.128, "antipolar_along_c": 0.125}}, "gap_eV": {"r²SCAN+rVV10": 4.5, "HSE06": 5.65}}}, "across the cation planes": {"motion": "The threefold oxygens go on through a plane of cations, by the Pbcm structure. That moves charge the opposite way to the other two routes.", "barrier_meV_per_formula_unit": {"r²SCAN+rVV10": 135.6, "r²SCAN": 147.5, "PBEsol": 133.3, "LDA": 129.6, "HSE06": 163.9}, "polarisation_uC_per_cm2": {"r²SCAN+rVV10": 71.2, "r²SCAN": 72.0, "PBEsol": 70.6, "LDA": 71.0}, "steepest_slope_as_a_field_there_and_back_MV_per_cm": {"r²SCAN+rVV10": [18.8, 23.1], "r²SCAN": [19.6, 22.6], "PBEsol": [19.3, 19.9], "LDA": [20.6, 23.3]}, "reversed_state's_energy_meV_per_formula_unit": {"r²SCAN+rVV10": 14.0, "r²SCAN": 12.4, "PBEsol": 11.7, "LDA": 13.1}, "r²SCAN+rVV10": {"anions'_mean_travel_against_the_cations_A": 0.758, "effective_charge_of_an_anion_over_that_travel_e": -2.02, "images": {"charge_switched_uC_per_cm2": [0.0, 7.3, 17.0, 25.1, 36.6, 54.6, 75.4, 92.3, 107.1, 118.7, 125.2, 134.4, 142.4], "energy_meV_per_formula_unit": [0.0, 15.4, 39.9, 71.9, 98.1, 122.8, 135.6, 127.0, 106.4, 82.4, 49.8, 29.0, 14.0], "largest_force_left_eV_per_A": 0.07}}, "top": {"r²SCAN+rVV10": {"a_b_c_A": [5.263, 5.008, 5.02], "volume_per_cation_site_A3": 33.07, "by_element": {"Gd": {"coordination": 6.8, "bond_A": 2.314, "bader_charge_e": 2.2}, "Hf": {"coordination": 6.2, "bond_A": 2.115, "bader_charge_e": 2.71}, "Zr": {"coordination": 6.2, "bond_A": 2.133, "bader_charge_e": 2.67}, "Si": {"coordination": 4.7, "bond_A": 1.737, "bader_charge_e": 3.31}, "O": {"coordination": 3.0, "bond_A": 2.098, "bader_charge_e": -1.36}}, "mean_anion_shifts_from_fluorite_A": {"tetragonal_along_a": 0.376, "polar_along_c": 0.64, "antipolar_along_c": 0.638}}, "gap_eV": {"r²SCAN+rVV10": 3.97, "HSE06": 5.09}}}}, "easiest_uniform_route": {"r²SCAN+rVV10": "with the layers changing roles", "r²SCAN": "with the layers changing roles", "PBEsol": "with the layers changing roles", "HSE06": "with the layers changing roles"}, "lowest_free_path_found": {"search": "PET-MAD relaxed 14 paths, towards 3 reversed states. The one that was kept, by its r²SCAN+rVV10 top, began as the route with the layers changing roles, taken as a moving front. It has 2 high summits in PET-MAD, of which r²SCAN+rVV10 refined 1.", "barrier_meV_per_formula_unit": {"r²SCAN+rVV10": 26.4, "r²SCAN": 22.9, "PBEsol": 22.7, "LDA": 22.8, "HSE06": 22.5}, "r²SCAN+rVV10": {"barrier_eV_per_cell": 0.84, "barrier_over_the_lowest_uniform_one": 0.77, "rows_of_oxygen_at_the_top": {"under a fifth of the way": 1, "on their way": 3, "over four fifths of the way": 12}}, "top": {"r²SCAN+rVV10": {"a_b_c_A": [5.247, 5.084, 5.098], "volume_per_cation_site_A3": 34.0, "by_element": {"Gd": {"coordination": 6.9, "bond_A": 2.3, "bader_charge_e": 2.21}, "Hf": {"coordination": 6.5, "bond_A": 2.122, "bader_charge_e": 2.73}, "Zr": {"coordination": 6.4, "bond_A": 2.137, "bader_charge_e": 2.69}, "Si": {"coordination": 4.6, "bond_A": 1.735, "bader_charge_e": 3.3}, "O": {"coordination": 3.1, "bond_A": 2.11, "bader_charge_e": -1.37}}, "mean_anion_shifts_from_fluorite_A": {"tetragonal_along_a": 0.32, "polar_along_c": -0.172, "antipolar_along_c": 0.169}}, "gap_eV": {"r²SCAN+rVV10": 4.44, "HSE06": 5.61}}}, "changes": {"from": "Hf0.5Zr0.5O2, stress-free", "the barrier to uniform reversal by the tetragonal structure, in meV per formula unit": {"r²SCAN+rVV10": -16.4, "r²SCAN": -16.4, "PBEsol": -17.1, "HSE06": -14.9, "methods_agree_on_the_sign": "yes"}, "the barrier to uniform reversal with the layers changing roles, in meV per formula unit": "Not compared, as the two cases' bands pass by different structures halfway.", "the barrier to uniform reversal across the cation planes, in meV per formula unit": {"r²SCAN+rVV10": -12.6, "r²SCAN": -14.3, "PBEsol": -19.1, "LDA": -18.7, "HSE06": -17.6, "methods_agree_on_the_sign": "yes"}, "the barrier on the lowest free path found, in meV per formula unit": {"methods_agree_on_the_sign": "yes", "note": "The two paths lead to different reversed states, by different routes, which the methods can rank differently."}, "the polarisation that reverses by the tetragonal structure, in μC/cm²": {"r²SCAN+rVV10": -10.5, "r²SCAN": -10.0, "PBEsol": -10.0, "LDA": -10.9, "methods_agree_on_the_sign": "yes"}, "the polarisation that reverses across the cation planes, in μC/cm²": {"r²SCAN+rVV10": 3.9, "r²SCAN": 3.5, "PBEsol": 3.6, "LDA": 4.3, "methods_agree_on_the_sign": "yes"}}, "r²SCAN+rVV10_structure_at_the_top_with_the_layers_changing_roles": {"cell_A": [[10.479, 0.0, 0.0], [0.0, 10.197, 0.0], [0.0, 0.0, 10.182]], "fractional_positions": {"Gd": "0.0115 0.0047 0.0208; 0.5018 0.4923 0.5202", "Hf": "0.0138 0.9971 0.5286; 0.9920 0.2561 0.7764; 0.0068 0.4984 0.5395; 0.9851 0.7664 0.2859; 0.2669 0.2514 0.5260; 0.2380 0.7317 0.5078; 0.4961 0.2531 0.2708; 0.4995 0.2595 0.7773; 0.5123 0.5056 0.0248; 0.4938 0.7572 0.2628; 0.7436 0.9962 0.7748; 0.7653 0.2602 0.0258; 0.7615 0.2586 0.5307; 0.7686 0.7634 0.0293", "Zr": "0.9873 0.2650 0.2831; 0.9927 0.5077 0.0225; 0.0008 0.7517 0.7774; 0.2397 0.9921 0.2764; 0.2523 0.9989 0.7640; 0.2657 0.2454 0.0090; 0.2458 0.4955 0.7836; 0.2692 0.7708 0.0130; 0.5199 0.0000 0.0219; 0.5010 0.9922 0.5198; 0.4904 0.7484 0.7599; 0.7390 0.9988 0.2836; 0.7358 0.5032 0.2778; 0.7417 0.5019 0.7755; 0.7574 0.7636 0.5325", "Si": "0.2435 0.4567 0.2800", "O": "0.1786 0.1201 0.1299; 0.0772 0.1117 0.3671; 0.1736 0.0974 0.6078; 0.1121 0.1339 0.8653; 0.1551 0.3678 0.3890; 0.1105 0.3571 0.6451; 0.1420 0.3817 0.9129; 0.1143 0.4675 0.1771; 0.0692 0.6427 0.4151; 0.1500 0.6067 0.6479; 0.1023 0.6345 0.9110; 0.1247 0.8385 0.1503; 0.1364 0.8761 0.3998; 0.1084 0.8570 0.6421; 0.1532 0.8797 0.8880; 0.4307 0.1586 0.1075; 0.3405 0.1159 0.3841; 0.4251 0.1489 0.6213; 0.3530 0.1386 0.8677; 0.3362 0.3871 0.1626; 0.3890 0.3557 0.3956; 0.3540 0.3800 0.6569; 0.3986 0.3850 0.9035; 0.4073 0.6513 0.1149; 0.2971 0.5909 0.3548; 0.3916 0.6501 0.6176; 0.3411 0.6419 0.8712; 0.3685 0.9022 0.1463; 0.3835 0.8482 0.3994; 0.3611 0.8901 0.6437; 0.4015 0.8812 0.8992; 0.6792 0.1096 0.1199; 0.5792 0.1004 0.3626; 0.6752 0.1015 0.6111; 0.5968 0.1124 0.8672; 0.6007 0.3724 0.1479; 0.6486 0.3588 0.3936; 0.6200 0.3588 0.6536; 0.6469 0.3710 0.9019; 0.6666 0.6137 0.1142; 0.5735 0.6064 0.3514; 0.6555 0.6237 0.6331; 0.5844 0.6084 0.8701; 0.6142 0.8679 0.1488; 0.6366 0.8642 0.4002; 0.6082 0.8724 0.6502; 0.6513 0.8696 0.9010; 0.9318 0.1831 0.1160; 0.8307 0.1601 0.3651; 0.9228 0.1498 0.6207; 0.8467 0.1359 0.8769; 0.8504 0.4033 0.1458; 0.8965 0.4020 0.4019; 0.8615 0.3897 0.6505; 0.8942 0.3811 0.8977; 0.9228 0.6586 0.1305; 0.8219 0.6592 0.3710; 0.9032 0.6388 0.6373; 0.8466 0.6274 0.8925; 0.8601 0.8958 0.1542; 0.8873 0.9002 0.4022; 0.8636 0.8913 0.6478; 0.8931 0.8721 0.8923"}}, "notes_on_the_results": {"doubts": ["In LDA, the reversed state of the route with the layers changing roles distorted past our own limits for counting it as that phase, or changed its variant. It ended 0.23 Å rms from the pure polar phase, with 3 atoms over 0.7 Å from its sites, and 23% of the way to the tetragonal phase.", "On the route with the layers changing roles, in r²SCAN+rVV10, r²SCAN and PBEsol, an atom ends on another site than its own, as when it fills a vacancy. That hop is part of the route's energies and of the charge that it moves."]}, "run_times": ["tighter r²SCAN+rVV10 relaxations of the phases in our DFT code, 12 runs (95 atoms): 59 to 314 s each on 8 vCPUs (AMD EPYC, Intel Xeon).", "one route's r²SCAN+rVV10 relaxations and elastic bands in our DFT code, with starts and steps from PET-MAD, 4 runs (95 atoms): 740 to 4,447 s each on 8 vCPUs (AMD EPYC, Intel Xeon).", "a search for paths with PET-MAD, and its r²SCAN+rVV10 saddles in our DFT code, 2 runs (95 atoms): 1,743 to 2,357 s each on 16 vCPUs (Intel Xeon).", "r²SCAN+rVV10 single points in our DFT code, with a search for lower electronic states and Bader charges (95 atoms): 2,002 s on 8 vCPUs (AMD EPYC 9755).", "the phases, bands and saddle relaxed again in r²SCAN, in our DFT code, with steps from PET-MAD (95 atoms): 2,456 s on 8 vCPUs (AMD EPYC).", "tighter r²SCAN relaxations of the phases in our DFT code (95 atoms): 536 s on 8 vCPUs (Intel Xeon).", "r²SCAN single points in our DFT code, with a search for lower electronic states (95 atoms): 1,046 s on 8 vCPUs (Intel Xeon).", "the phases, bands and saddle relaxed again in PBEsol, in our DFT code, with steps from PET-MAD (95 atoms): 2,686 s on 8 vCPUs (Intel Xeon).", "tighter PBEsol relaxations of the phases in our DFT code (95 atoms): 289 s on 8 vCPUs (Intel Xeon).", "PBEsol single points in our DFT code, with a search for lower electronic states (95 atoms): 982 s on 8 vCPUs (Intel Xeon).", "the phases, bands and saddle relaxed again in LDA, in our DFT code, with steps from PET-MAD (95 atoms): 1,770 s on 8 vCPUs (Intel Xeon).", "tighter LDA relaxations of the phases in our DFT code (95 atoms): 186 s on 8 vCPUs (AMD EPYC).", "LDA single points in our DFT code, with a search for lower electronic states (95 atoms): 384 s on 8 vCPUs (Intel Xeon).", "HSE06 single points in our DFT code, with a search for lower electronic states, 2 runs (95 atoms): 14 to 73 s each on one H100.", "r²SCAN+rVV10 single points in our DFT code, with a search for lower electronic states and Berry phases (95 atoms): 5,478 s on 8 vCPUs (Intel Xeon).", "r²SCAN single points in our DFT code, with a search for lower electronic states and Berry phases (95 atoms): 2,528 s on 8 vCPUs (AMD EPYC).", "PBEsol single points in our DFT code, with a search for lower electronic states and Berry phases (95 atoms): 2,673 s on 8 vCPUs (Intel Xeon).", "LDA single points in our DFT code, with a search for lower electronic states and Berry phases (95 atoms): 918 s on 8 vCPUs (AMD EPYC).", "r²SCAN+rVV10 single points in our DFT code, with a search for lower electronic states, 2 runs (95 atoms): 297 to 1,042 s each on 8 vCPUs (Intel Xeon)."]}